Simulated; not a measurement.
{"formula": "TlCl", "space_group": "Pm-3m", "property": "the electronic and static permittivities, Born charges and optical vibrations at Γ", "method": {"name": "the dielectric response, starting from the crystal as relaxed in PBEsol", "program": "our DFT code", "run_in": "PBEsol", "as_run": ["Our DFT code calculated the response to a field and the vibrations at Γ by perturbation theory in PBEsol, for the relaxed crystal."], "by_quantity": ["birefringence: PBEsol, of the electrons alone, at long wavelengths; in size", "refractive index: PBEsol, of the electrons alone, at long wavelengths"], "in_general": "Perturbation theory gives the electronic permittivity and, except in most magnets, the Born charges. Where it can't take the ground state's functional, another stands in. Harmonic vibrations give the ions' part. Against measurements, r²SCAN's electronic permittivity was typically 5% off (HSE06's 2%), at worst 31% high or 66% low, and the top frequency 3%. Across 120 crystals, r²SCAN's static permittivity was typically 4% off below 20, and 21% above. Our DFT code gives the electrons' response and force constants. A repeat uses VASP. Our own scripts take slopes where runs give only forces or Berry phases, impose symmetry and sum rules, find the modes, and apply Gonze and Lee's formulas."}, "notes": ["Our DFT code calculated the response to a field and the vibrations at Γ by perturbation theory in PBEsol, for the relaxed crystal."], "structure": {"cell": {"a": 3.769}, "sites": [["Tl", "1a", 0, 0, 0], ["Cl", "1b", 0.5, 0.5, 0.5]], "relaxed_in": "PBEsol", "starting_structure": "a measured one from the Crystallography Open Database"}, "values": {"electronic_permittivity": 5.84, "static_permittivity": 57.7, "refractive_index": 2.417, "birefringence": 0, "lowest_optical_vibration_at_Γ_in_cm⁻¹": 51, "highest_vibration_at_Γ_without_the_longitudinal_shift_in_cm⁻¹": 51, "highest_vibration_at_Γ_with_the_longitudinal_shift_in_cm⁻¹": 160}, "notes_on_the_results": {"notes": ["Electronic permittivity ε∞, with the ions held: 5.84. Well below the gap and above the vibrations, the mean gives a refractive index of 2.417.", "Born charges in e, as means over directions: Tl +2.10, Cl −2.10.", "Static permittivity, with the ions free and the cell held: 57.7. The ions' part comes from the vibration at 51 cm⁻¹, whose kinetic energy is 85% Cl and 15% Tl.", "Optical vibrations at Γ, without the longitudinal shift, in cm⁻¹: 51* (×3). Those marked * are infrared-active. With the field that a long polar wave brings, the highest frequency in any direction is 160 cm⁻¹."]}, "run_times": {"this_calculation": ["Our DFT code, PBEsol DFPT Γ-point phonons, permittivity and Born charges with their ground state (2 atoms, 256 k-points, 256-point k-mesh for the field's response in a reduced basis): 11 s on 4 vCPUs (Intel Xeon).", "Our DFT code, PBEsol DFPT Γ-point phonons with their ground state (2 atoms, 1,024 k-points): 5 s on 4 vCPUs (Intel Xeon).", "Together these used 64 vCPU-seconds."]}}